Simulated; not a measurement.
{"formula": "TlBrF2", "space_group": "C2/m", "property": "band gap", "method": {"name": "HSE06, without phonons or spin–orbit coupling, but for the values that name the coupling", "program": "dft", "known_error": "In our tests on 150 semiconductors to which it gave 1 to 4 eV, HSE06 missed the measured gap by 0.3 eV on average, and was up to about 1 eV too narrow in ionic ones."}, "notes": ["HSE06's band edges were sought on its k-mesh, at points where the ground state's bands lie at or near their edges, and where its own levels pointed to a narrower gap. So a place that symmetry doesn't fix is usually taken from those bands, and is only rough.", "The change that spin–orbit coupling makes to the gap is from HSE06 made self-consistent with it.", "Coordinates of k are in the reciprocal axes of the conventional cell."], "structure": {"cell": {"a": 5.649, "b": 11.596, "c": 5.147, "beta": 95.97}, "sites": [["Tl", "4g", 0, 0.162, 0], ["Br", "4i", 0.2479, 0, 0.2829], ["F", "8j", 0.1958, 0.3001, 0.2249]], "relaxed_in": "r²SCAN+rVV10", "starting_structure": "a calculated one, made by putting other elements into a structure from the Materials Project or the Crystallography Open Database and relaxing it with the learned potential PET-OMat"}, "values": {"band_gap_eV": 2.53, "gap_type": "indirect", "valence_top_at": "near k = (0.5, 0, −0.5)", "conduction_bottom_at": "Γ", "least_direct_gap_eV": 2.69, "least_direct_gap_at": "Γ", "band_gap_with_spin_orbit_eV": 2.5, "least_direct_gap_with_spin_orbit_eV": 2.63}, "ground_state": {"method": "r²SCAN+rVV10", "program": "dft", "energy_above_hull_meV_per_atom": 58, "band_gap_eV": 1.81, "band_gap_with_spin_orbit_eV": 1.79, "magnetic_order": "none"}, "run_times": {"this_property": ["HSE06 single point with band energies, 2 runs (8 atoms): 7 s (24 k-points, bands at 1 k-point) and 12 s (64 k-points, bands at 2 k-points) on 16 vCPUs (AMD EPYC).", "HSE06+SOC single point with band energies (8 atoms, 24 k-points, bands at 1 k-point): 32 s on 16 vCPUs (AMD EPYC).", "Together these used 14 vCPU-minutes."]}}